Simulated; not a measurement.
{"formula": "BiScO3", "space_group": "R3c", "property": "point defect", "of": {"defect": "interstitial H"}, "method": {"name": "DD-RSH-CAM supercell at one k-point, with the atoms held where r²SCAN left them after a search in PBEsol, and corrected for its size", "program": "VASP 6.6.1, with our DFT code for the band gap and the permittivities, and pydefect 0.10.1 for the correction", "known_error": "Hydrogen's levels were 0.13 eV from measured ones on average in eight semiconductors, though in wide gaps it came out deep where a shallow state is also seen."}, "notes": ["Charges from +1 to −1 were calculated, in a supercell of 60 atoms whose images lie 10.0 Å apart. There, at one mean-value k-point, away from Γ, VASP relaxed ten defect structures with PBEsol, and then, with r²SCAN, the best at each charge that the defect held. A relaxation stops, often at its first step in the second functional, once it is predicted to gain under 4 meV more in the first or 8 meV in the second, and that gain is counted. One that runs out of steps may have up to 50 meV left. The size correction (after Kumagai and Oba) uses a static permittivity of 26 to 40 by axis.", "VASP then ran DD-RSH-CAM on four of the defect's structures and on the perfect cell, with the atoms held. Those are the states that were stable in r²SCAN or might become so, and the hybrid hasn't tested any other charge. The valence-band top is the perfect cell's highest level, moved by r²SCAN's step from its k-point to the true top, and the gap of 4.9 eV is DD-RSH-CAM's by our DFT code. These values leave out spin–orbit coupling, which narrows the ground state's gap by 0.46 eV. DD-RSH-CAM's share of exact exchange falls from 100% at short range to 18% at long range, which is the inverse of the crystal's electronic permittivity, and is half way between at 0.3 Å.", "Only its likeliest places were calculated, so a lower one may have been missed. Only the nearest neighbours are listed, so longer bonds may be left out.", "In our tests on nine oxides of Zn, Cd or main-group metals, DD-RSH-CAM's gap was always wider than the measured one, by 0.7 eV on average. So this gap may be too wide, and levels may lie nearer one edge or both than is given.", "The remaining notes are on the crystal's structure and ground state.", "With spin–orbit coupling a gap in r²SCAN is usually too narrow, so it needn't be nearer the real one than the gap without."], "caution": "Some of these results are doubtful; see the notes after them.", "values": {"host_band_gap_eV": 4.88, "stable_charges": [1, -1], "transition_levels": [{"charges": "+1/-1", "above_valence_band_eV": 3.9, "below_conduction_band_eV": 0.97}]}, "structure": {"cell": {"a": 5.756, "c": 14.423}, "sites": [["Bi", "6a", 0, 0, 0], ["Sc", "6a", 0, 0, 0.2148], ["O", "18b", 0.1013, 0.359, 0.2772]], "relaxed_in": "r²SCAN", "starting_structure": "a calculated one from the Materials Project"}, "ground_state": {"method": "r²SCAN", "program": "our DFT code", "energy_above_hull_meV_per_atom": 27, "magnetic_order": "none"}, "notes_on_the_results": {"notes": ["As the Fermi level rises through the gap, the defect's charge goes from +1 to −1. (+1/−1) lies 3.90 eV above the valence-band top and 0.97 eV below the conduction-band bottom. It takes more than one electron at once (negative U), and there the charge 0 lies 0.42 eV higher.", "Counting from the valence-band top, the study from r²SCAN's energies, in HSE06's gap of 4.3 eV, has (+1/−1) at 3.12 eV. That puts (+1/−1) 1.17 eV below HSE06's conduction-band bottom.", "At a charge of +1, it has 1 O at 0.99 Å. At a charge of −1, it has 1 Bi at 1.86 Å and 1 Sc at 1.96 Å.", "At a charge of −1, DD-RSH-CAM leaves a force of 1.2 eV/Å, net of any in the perfect cell, on an atom, so that state might gain up to some tenths of an eV by relaxing.", "Another form of this crystal is 2 meV per atom lower, so this one may be unstable to a distortion that this supercell can't hold.", "The remaining notes are on the crystal's structure and ground state.", "Without spin–orbit coupling, a wide gap in r²SCAN of an oxide of Bi is typically within about 10% of the measured edge of absorption."]}, "run_times": {"this_property": ["Our DFT code, r²SCAN DFPT permittivity and Born charges with their ground state (10 atoms, 4×4×4 k-mesh, further k-points of its own for the field's response): 18 s on 4 vCPUs (AMD EPYC).", "Our DFT code, RPA@r²SCAN dielectric matrix at one q-point with its ground state (10 atoms, 4 k-points, 1,238 empty bands, 150 eV screening cutoff): 11 s on 16 vCPUs (AMD EPYC).", "Our DFT code, DD-RSH-CAM single point (10 atoms, 50 k-points): 22 s on 16 vCPUs (Intel Xeon).", "Our DFT code, DD-RSH-CAM's screened stand-in single point with band energies (10 atoms, 50 k-points, bands at 4 k-points): 36 s on 16 vCPUs (Intel Xeon).", "Our DFT code, r²SCAN single point (10 atoms, 4×4×4 k-mesh): 10 s on 4 vCPUs (Intel Xeon).", "Our DFT code, HSE06 single point with band energies (10 atoms, 50 k-points, bands at 4 k-points): 23 s on 16 vCPUs (AMD EPYC).", "Our DFT code, r²SCAN single point with band energies (10 atoms, 5×5×5 k-mesh, bands at 4 k-points): 6 s on 4 vCPUs (AMD EPYC 9R45).", "Our DFT code, r²SCAN DFPT Γ-point phonons, permittivity and Born charges with their ground state (10 atoms, 4×4×4 k-mesh, further k-points of its own for the field's response): 18 s on 16 vCPUs (AMD EPYC).", "pydefect, finite-size charge corrections, 21 runs: 2 to 4 s each on 4 vCPUs, summing to 52 s.", "Its runs, timed or not, include those on the perfect crystal, and the semilocal search for the defect's structures."]}}